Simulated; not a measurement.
{"formula": "CoIn8", "space_group": "P-62m", "property": "relaxed structure and formation energy", "method": {"name": "r²SCAN", "program": "dft", "known_error": "On magnetic metals in our tests, it missed measured formation enthalpies by 0.08 eV per atom and volumes by 2% on average. Its competing phases and elements may have used any of our builds. Put on one zero, their energies agreed within 0.13 meV per atom in nine of ten, but about one magnetic run in fifty ended in another state."}, "notes": ["A learned potential took the relaxation's first steps, and DFT finished it. No distortion of lower symmetry was looked for, except any that an order of spins or orbitals brings, so the crystal may be unstable against one.", "The hull is built from a list of measured and predicted phases of these elements, in the same method. Most of those were relaxed by a learned potential and then loosely by DFT, which in a few left the potential's cell as it was.", "In our tests the cohesive energies of 22 transition metals missed by 0.4 eV per atom on average, and a compound carries its elements' errors in proportion.", "The states at the Fermi level are averaged over about 0.1 eV.", "A label such as In1 counts that element's sites, in the structure's order.", "Our list of phases has no other structure of this formula, so none was compared.", "r²SCAN puts the magnetic metals Cr, Fe and Co too low in energy beside many of their compounds, so one that has been made can seem unstable, most of all where that element is among its competing phases. In our tests, the formation energies of CoSb, Co₂P, Zr₂Co, HfCo₂, FeGe, FeSi and Cr₃Si lay about 0.1 to 0.2 eV per atom above measured ones, but those of Pt's alloys with Cr or Fe (CrPt₃, FePt, FePt₃ and Fe₃Pt) lay about as far below."], "caution": "Some of these results are doubtful; see the notes after them.", "structure": {"cell": {"a": 7.754, "c": 4.054}, "sites": [["Co", "1a", 0, 0, 0], ["In", "2d", "1/3", "2/3", 0.5], ["In", "3f", 0.3523, 0, 0], ["In", "3g", 0.7638, 0, 0.5]], "relaxed_in": "r²SCAN", "before_relaxation": {"source": "a calculated one from the Alexandria database", "space_group": "P-62m", "cell": {"a": 7.985, "c": 3.915}, "sites": [["Co", "1a", 0, 0, 0], ["In", "2d", "1/3", "2/3", 0.5], ["In", "3f", 0.3584, 0, 0], ["In", "3g", 0.7607, 0, 0.5]]}}, "values": {"formation_energy_eV_per_atom": 0.041, "energy_above_hull_meV_per_atom": 58, "cohesive_energy_eV_per_atom": 2.62, "band_gap_eV": 0.0, "states_at_fermi_level_per_eV_per_atom": 0.39, "unenhanced_sommerfeld_coefficient_mJ_per_K2_per_mol_of_atoms": 0.91, "density_g_per_cm3": 7.69, "volume_Å3_per_atom": 23.46, "magnetic_order": "antiferromagnetic", "kind_of_order_is_decided_in_this_method": false, "net_moment_μB_per_formula_unit": 0.0, "dimensions_of_bonding": 3, "is_polar": false, "nearest_neighbours_Å": {"Co–In": 2.73, "In–In": 3.03}, "neighbours": {"Co": "9 In at 2.73 Å [tricapped trigonal prism]", "In1": "9 In (3 at 3.03 and 6 at 3.23 Å)", "In2": "1 Co at 2.73 Å and 8 In (4 at 3.15 and 4 at 3.23 Å)", "In3": "2 Co at 2.73 Å (96° apart) and 8 In (2 at 3.03, 4 at 3.15 and 2 at 3.17 Å)"}, "lowest_mixture_of_other_formulas": [{"formula": "In", "space_group": "Cmce", "share_of_atoms": 0.889, "formation_energy_eV_per_atom": -0.019, "lies_below_the_elements_reference": true, "structure_is_by_analogy": true}, {"formula": "Co", "share_of_atoms": 0.111}], "energy_above_that_mixture_meV_per_atom": 58}, "notes_on_the_results": {"notes": ["The formation energy is relative to ferromagnetic fcc Co (lower in r²SCAN than its usual form) and tetragonal In.", "The magnetic order is undecided, since the lowest states are too close to rank with confidence. Only some starts reach its moments, and DFT often gives such a metal moments that the real one lacks, so this one's may not be real."]}, "run_times": {"relaxation_and_ground_state": ["The learned potential PET-OMat, first guess at the structure, which DFT may not use (9 atoms): 8 s on 4 vCPUs (AMD EPYC).", "r²SCAN single point, 13 runs: from 9 s (9 atoms, 225 k-points, light settings) to 1.9 min (18 atoms, 162 k-points, spin-polarised, light settings) on 4 vCPUs, summing to 8.6 min.", "r²SCAN relaxation, 3 runs: from 16 s (9 atoms, 588 k-points, 6 steps) to 53 s (18 atoms, 294 k-points, spin-polarised, 5 steps) on 16 vCPUs, summing to 1.7 min.", "r²SCAN relaxation, 2 runs (9 atoms, 225 k-points): 31 s (4 steps) and 89 s (spin-polarised, 8 steps) on 4 vCPUs (Intel Xeon).", "r²SCAN single point with band energies (18 atoms, 294 k-points, bands at 72 k-points, spin-polarised): 67 s on 16 vCPUs (AMD EPYC).", "Together these used 88 vCPU-minutes."]}}